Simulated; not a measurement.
{"formula": "PuHgInSb", "space_group": "Pmmm", "property": "magnetic ground state among collinear orders", "method": {"name": "r²SCAN+rVV10", "program": "dft", "known_error": "On compounds of Ce, Yb and the actinides in our tests, it told rightly whether a magnet has a net moment or is an antiferromagnet in 29 of 41, and gave moments to 30 of 43 that have no magnetic order."}, "notes": ["The moments are spins alone, and a site's is that within a sphere whose radius is about 0.4 of its atom's shortest bond.", "The values with spin–orbit coupling rest on a further run, with no atom moved and the spins started along c. All the others leave it out. A small change in an actinide's spin doesn't show that the coupling matters little.", "A partly filled 5f shell has several states in r²SCAN, and a calculation can end in one that is up to 0.1 eV per atom above the lowest, with another gap and another ranking of the magnetic orders. In our tests, r²SCAN's volumes for metals with moments on plutonium ran from 6% too small to 10% too large.", "The moments on plutonium are the spins alone, without the orbital moment, which opposes the spin and is usually as large or larger. The real moments on plutonium, and their order, may be quite different, and in many such metals they vanish. With five 5f electrons plutonium's real moment is about 1 μB at most, and with six it is zero, so a larger spin here doesn't mean a larger real moment.", "The fillings of the 5f orbitals in these states weren't compared, so some of the difference between them may not be a coupling of the spins.", "DFT can miss strong correlation in the 5f bands of plutonium, so the real states at the Fermi level may be quite different.", "r²SCAN+rVV10 can give a metal moments that are too large, or that the real one lacks, and can choose the wrong order."], "caution": "Some of these results are doubtful; see the notes after them.", "structure": {"cell": {"a": 4.374, "b": 4.562, "c": 4.976}, "sites": [["Pu", "1a", 0, 0, 0], ["Hg", "1d", 0.5, 0, 0.5], ["In", "1g", 0, 0.5, 0.5], ["Sb", "1f", 0.5, 0.5, 0]], "relaxed_in": "r²SCAN+rVV10", "starting_structure": "a calculated one from the Alexandria database"}, "values": {"magnetic_order": "antiferromagnetic", "kind_of_order_is_decided_in_this_method": true, "net_moment_μB_per_formula_unit": 0.0, "site_moments_μB": {"Pu": [5.19, -5.19]}, "with_spin_orbit": {"sizes_of_spin_moments_μB": {"Pu": 4.96}}, "without_it_on_the_same_k_points": {"sizes_of_spin_moments_μB": {"Pu": 5.2}}, "list_of_orders": [{"order": "the ground state's order (spins opposed in none of the Pu–Pu pairs at 4.34 Å, all at 4.58 Å and all at 5.06 Å)", "energy_meV_per_magnetic_atom": -71}, {"order": "spins opposed in all of the Pu–Pu pairs at 4.34 Å, none at 4.58 Å and all at 5.06 Å", "energy_meV_per_magnetic_atom": -31}, {"order": "spins opposed in all of the Pu–Pu pairs at 4.34 Å, all at 4.58 Å and all at 5.06 Å", "energy_meV_per_magnetic_atom": -27}, {"order": "spins opposed in none of the Pu–Pu pairs at 4.34 Å, all at 4.58 Å and none at 5.06 Å", "energy_meV_per_magnetic_atom": -15.5}, {"order": "parallel spins", "energy_meV_per_magnetic_atom": 0}]}, "ground_state": {"method": "r²SCAN+rVV10", "program": "dft", "energy_above_hull_meV_per_atom": 0}, "notes_on_the_results": {"notes": ["By their coarse meshes of k-points, the list's energies can be several meV off.", "Spins are parallel out to 4.37 Å, and opposed in all of the Pu–Pu pairs at 4.56 Å and in all at 4.98 Å. The spins form alternating (011) layers, 3.4 Å apart.", "This is the lowest state found from eight collinear starts. The list's distances and energies, per Pu, are from rougher runs with fewer k-points, on the structure relaxed from parallel spins. With the two compared states relaxed and with the full k-points, this state lies 79 meV per Pu below parallel spins. The list leaves out further states, from +15.8 up."]}}